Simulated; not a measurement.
{"series": "Core levels of the products of the adsorption of H2Se on the metals, nitrides and oxides that meet in selective deposition", "what_changes": "the surface", "about": "These values are gathered from the members' own records, and the series may have further members that aren't given here. A pair of members is compared in the methods that have both. The methods disagree on it if two put it in opposite orders, each by more than any stated margin, and it's otherwise too close to tell if one is within that margin. Signs are counted likewise. A percentage is null where the mean size is within the margin. Agreement between methods doesn't show that they're right.", "quantities": [{"quantity": "Se 3d5/2 binding energy from the Fermi level, in eV", "methods_and_checks": ["Plane-wave PAW DFT in VASP 6.6.1, as the difference of total energies with and without a core hole, corrected on a surface for the hole's periodic images. Each functional takes the same structure, which r²SCAN+rVV10 in our DFT code relaxed, mostly from a learned potential's proposal. Each element's binding energies are tied to one measured line, so the functionals' agreement on their size shows little, and it's their changes between members that test them. The runs have a frozen core, and on our test molecules r²SCAN's 2p shifts of Al, Si, P and S were on average 6 to 7% larger than all-electron PySCF's, by up to 0.6 eV, and some metals' were off by as large a share or more. A small shift whose initial- and final-state parts nearly cancel can be off by a larger one. A member with unlike atoms of an element gives the sort that its note names. Unless the quantity names an element, that atom can be of another element from one member to the next, as the one that binds comes first. Outside metals each face has its own zero, its vacuum level, so a change of binding energy between faces includes that of their potentials, and spectra wouldn't show it as it stands. Members can differ in their site and coverage, and their own records have the known errors."], "members": [{"member": "bare Co(0001)", "note": "3d5/2 of Se, bonded to 3 Co of the surface; its sort is unchecked against measurements", "r²SCAN": 53.42, "RPBE": 53.43, "PBEsol": 53.42}, {"member": "bare Ru(0001)", "note": "3d5/2 of Se, bonded to 3 Ru of the surface; its sort is unchecked against measurements", "r²SCAN": 53.86, "RPBE": 53.82, "PBEsol": 53.81}, {"member": "Ru(0001), with a quarter layer of O in hcp hollows (2×2)", "note": "3d5/2 of Se in HSe, bonded to H, and to 3 Ru of the surface; its sort is unchecked against measurements", "r²SCAN": 54.62, "RPBE": 54.54, "PBEsol": 54.49}, {"member": "bare Mo(110)", "note": "3d5/2 of Se, bonded to 4 Mo of the surface; its sort is unchecked against measurements", "r²SCAN": 54.11, "RPBE": 54.06, "PBEsol": 54.04}, {"member": "bare W(110)", "note": "3d5/2 of Se, bonded to 4 W of the surface; its sort is unchecked against measurements", "r²SCAN": 54.36, "RPBE": 54.3, "PBEsol": 54.26}], "agreement": {"margin": 0.1, "all methods": {"on_each_member's_sign": {"agree": 5, "disagree": 0}, "on_each_pair's_order": {"agree": 10, "disagree": 0}}, "RPBE against r²SCAN": {"on_each_member's_sign": {"agree": 5, "disagree": 0}, "on_each_pair's_order": {"agree": 10, "disagree": 0}, "mean_difference": -0.044, "mean_absolute_difference_as_percent_of_the_mean_size": 0.1, "mean_absolute_difference_in_changes_between_members_as_percent_of_their_mean_size": 6.9}, "PBEsol against r²SCAN": {"on_each_member's_sign": {"agree": 5, "disagree": 0}, "on_each_pair's_order": {"agree": 10, "disagree": 0}, "mean_difference": -0.07, "mean_absolute_difference_as_percent_of_the_mean_size": 0.1, "mean_absolute_difference_in_changes_between_members_as_percent_of_their_mean_size": 10.7}}}, {"quantity": "shift from free H2Se's Se bonded to 2 H, in eV", "methods_and_checks": ["Plane-wave PAW DFT in VASP 6.6.1, as the difference of total energies with and without a core hole, corrected on a surface for the hole's periodic images. Each functional takes the same structure, which r²SCAN+rVV10 in our DFT code relaxed, mostly from a learned potential's proposal. Each element's binding energies are tied to one measured line, so the functionals' agreement on their size shows little, and it's their changes between members that test them. The runs have a frozen core, and on our test molecules r²SCAN's 2p shifts of Al, Si, P and S were on average 6 to 7% larger than all-electron PySCF's, by up to 0.6 eV, and some metals' were off by as large a share or more. A small shift whose initial- and final-state parts nearly cancel can be off by a larger one. A member with unlike atoms of an element gives the sort that its note names. Unless the quantity names an element, that atom can be of another element from one member to the next, as the one that binds comes first. Outside metals each face has its own zero, its vacuum level, so a change of binding energy between faces includes that of their potentials, and spectra wouldn't show it as it stands. Members can differ in their site and coverage, and their own records have the known errors."], "members": [{"member": "bare Co(0001)", "note": "3d5/2 of Se, bonded to 3 Co of the surface; counted from free H2Se's Se bonded to 2 H; its sort is unchecked against measurements", "r²SCAN": -4.03, "RPBE": -4.06, "PBEsol": -3.69}, {"member": "bare Ru(0001)", "note": "3d5/2 of Se, bonded to 3 Ru of the surface; counted from free H2Se's Se bonded to 2 H; its sort is unchecked against measurements", "r²SCAN": -3.56, "RPBE": -3.58, "PBEsol": -3.23}, {"member": "Ru(0001), with a quarter layer of O in hcp hollows (2×2)", "note": "3d5/2 of Se in HSe, bonded to H, and to 3 Ru of the surface; counted from free H2Se's Se bonded to 2 H; its sort is unchecked against measurements", "r²SCAN": -2.64, "RPBE": -2.71, "PBEsol": -2.42}, {"member": "bare Mo(110)", "note": "3d5/2 of Se, bonded to 4 Mo of the surface; counted from free H2Se's Se bonded to 2 H; its sort is unchecked against measurements", "r²SCAN": -3.73, "RPBE": -3.77, "PBEsol": -3.43}, {"member": "bare W(110)", "note": "3d5/2 of Se, bonded to 4 W of the surface; counted from free H2Se's Se bonded to 2 H; its sort is unchecked against measurements", "r²SCAN": -3.2, "RPBE": -3.3, "PBEsol": -3.03}, {"member": "β-Si₃N₄(0001) with 6.0 NH₂ and 6.0 NH per nm²", "note": "3d5/2 of Se in HSe (which has no bond to the surface), bonded to H; counted from free H2Se's Se bonded to 2 H; its sort is unchecked against measurements", "r²SCAN": -5.52, "HSE06": -5.56, "PBEsol": -5.39}, {"member": "hydroxylated monoclinic HfO₂(-111), with 2.3 terminal OH and 2.3 bridging OH per nm²", "note": "3d5/2 of Se in HSe, bonded to H, and to Hf of the surface; counted from free H2Se's Se bonded to 2 H; its sort is unchecked against measurements", "r²SCAN": -3.47, "HSE06": -3.45, "PBEsol": -3.38}], "agreement": {"margin": 0.1, "all methods": {"on_each_member's_sign": {"agree": 7, "disagree": 0}, "on_each_pair's_order": {"agree": 19, "disagree": 0, "too_close_to_tell": 2}}, "PBEsol against r²SCAN": {"on_each_member's_sign": {"agree": 7, "disagree": 0}, "on_each_pair's_order": {"agree": 19, "disagree": 0, "too_close_to_tell": 2}, "mean_difference": 0.226, "mean_absolute_difference_as_percent_of_the_mean_size": 6.0, "mean_absolute_difference_in_changes_between_members_as_percent_of_their_mean_size": 12.1}, "RPBE against r²SCAN": {"on_each_member's_sign": {"agree": 5, "disagree": 0}, "on_each_pair's_order": {"agree": 10, "disagree": 0}, "mean_difference": -0.052, "mean_absolute_difference_as_percent_of_the_mean_size": 1.5, "mean_absolute_difference_in_changes_between_members_as_percent_of_their_mean_size": 6.0}, "HSE06 against r²SCAN": {"on_each_member's_sign": {"agree": 2, "disagree": 0}, "on_each_pair's_order": {"agree": 1, "disagree": 0}, "mean_difference": -0.01, "mean_absolute_difference_as_percent_of_the_mean_size": 0.7, "mean_absolute_difference_in_changes_between_members_as_percent_of_their_mean_size": 2.9}}}, {"quantity": "shift from the substrate's own line, of a surface atom that the species has changed, in eV", "methods_and_checks": ["Plane-wave PAW DFT in VASP 6.6.1, as the difference of total energies with and without a core hole, corrected on a surface for the hole's periodic images. Each functional takes the same structure, which r²SCAN+rVV10 in our DFT code relaxed, mostly from a learned potential's proposal. Each element's binding energies are tied to one measured line, so the functionals' agreement on their size shows little, and it's their changes between members that test them. The runs have a frozen core, and on our test molecules r²SCAN's 2p shifts of Al, Si, P and S were on average 6 to 7% larger than all-electron PySCF's, by up to 0.6 eV, and some metals' were off by as large a share or more. A small shift whose initial- and final-state parts nearly cancel can be off by a larger one. A member with unlike atoms of an element gives the sort that its note names. Unless the quantity names an element, that atom can be of another element from one member to the next, as the one that binds comes first. Outside metals each face has its own zero, its vacuum level, so a change of binding energy between faces includes that of their potentials, and spectra wouldn't show it as it stands. Members can differ in their site and coverage, and their own records have the known errors."], "members": [{"member": "bare Co(0001)", "note": "2p3/2 of surface Co bonded to 9 Co, and to Se of the species; its own record has a doubt; its sort is unchecked against measurements", "r²SCAN": -0.13, "RPBE": -0.12, "PBEsol": -0.14}, {"member": "bare Ru(0001)", "note": "3d5/2 of surface Ru bonded to 9 Ru, and to Se of the species; its sort is unchecked against measurements", "r²SCAN": -0.28, "RPBE": -0.28, "PBEsol": -0.27}, {"member": "Ru(0001), with a quarter layer of O in hcp hollows (2×2)", "note": "3d5/2 of surface Ru bonded to H and 9 Ru, and to Se of the species; its sort is unchecked against measurements", "r²SCAN": -0.35, "RPBE": -0.32, "PBEsol": -0.32}, {"member": "bare Mo(110)", "note": "3d5/2 of surface Mo bonded to 10 Mo, and to Se of the species; its sort is unchecked against measurements", "r²SCAN": -0.12, "RPBE": -0.14, "PBEsol": -0.14}, {"member": "bare W(110)", "note": "4f7/2 of surface W bonded to 10 W, and to Se of the species; its sort is unchecked against measurements", "r²SCAN": -0.14, "RPBE": -0.16, "PBEsol": -0.15}, {"member": "β-Si₃N₄(0001) with 6.0 NH₂ and 6.0 NH per nm²", "note": "1s of surface N bonded to 3 H and Si; its sort is unchecked against measurements", "r²SCAN": 3.32, "HSE06": 3.34, "PBEsol": 3.09}, {"member": "hydroxylated monoclinic HfO₂(-111), with 2.3 terminal OH and 2.3 bridging OH per nm²", "note": "4f7/2 of surface Hf bonded to 6 O, and to Se of the species; its sort is unchecked against measurements", "r²SCAN": -0.04, "HSE06": -0.03, "PBEsol": -0.03}], "agreement": {"margin": 0.1, "all methods": {"on_each_member's_sign": {"agree": 6, "disagree": 0, "too_close_to_tell": 1}, "on_each_pair's_order": {"agree": 14, "disagree": 0, "too_close_to_tell": 7}}, "PBEsol against r²SCAN": {"on_each_member's_sign": {"agree": 6, "disagree": 0, "too_close_to_tell": 1}, "on_each_pair's_order": {"agree": 14, "disagree": 0, "too_close_to_tell": 7}, "mean_difference": -0.0314, "mean_absolute_difference_as_percent_of_the_mean_size": 7.3, "mean_absolute_difference_in_changes_between_members_as_percent_of_their_mean_size": 7.5}, "RPBE against r²SCAN": {"on_each_member's_sign": {"agree": 5, "disagree": 0}, "on_each_pair's_order": {"agree": 6, "disagree": 0, "too_close_to_tell": 4}, "mean_difference": 0.0, "mean_absolute_difference_as_percent_of_the_mean_size": 7.8, "mean_absolute_difference_in_changes_between_members_as_percent_of_their_mean_size": 21.3}, "HSE06 against r²SCAN": {"on_each_member's_sign": {"agree": 1, "disagree": 0, "too_close_to_tell": 1}, "on_each_pair's_order": {"agree": 1, "disagree": 0}, "mean_difference": 0.015, "mean_absolute_difference_as_percent_of_the_mean_size": 0.9, "mean_absolute_difference_in_changes_between_members_as_percent_of_their_mean_size": 0.3}}}, {"quantity": "Se 3d5/2 binding energy from the clean face's vacuum level, in eV", "methods_and_checks": ["Plane-wave PAW DFT in VASP 6.6.1, as the difference of total energies with and without a core hole, corrected on a surface for the hole's periodic images. Each functional takes the same structure, which r²SCAN+rVV10 in our DFT code relaxed, mostly from a learned potential's proposal. Each element's binding energies are tied to one measured line, so the functionals' agreement on their size shows little, and it's their changes between members that test them. The runs have a frozen core, and on our test molecules r²SCAN's 2p shifts of Al, Si, P and S were on average 6 to 7% larger than all-electron PySCF's, by up to 0.6 eV, and some metals' were off by as large a share or more. A small shift whose initial- and final-state parts nearly cancel can be off by a larger one. A member with unlike atoms of an element gives the sort that its note names. Unless the quantity names an element, that atom can be of another element from one member to the next, as the one that binds comes first. Outside metals each face has its own zero, its vacuum level, so a change of binding energy between faces includes that of their potentials, and spectra wouldn't show it as it stands. Members can differ in their site and coverage, and their own records have the known errors."], "members": [{"member": "β-Si₃N₄(0001) with 6.0 NH₂ and 6.0 NH per nm²", "note": "3d5/2 of Se in HSe (which has no bond to the surface), bonded to H; its sort is unchecked against measurements", "r²SCAN": 56.95, "HSE06": 56.91, "PBEsol": 56.82}, {"member": "hydroxylated monoclinic HfO₂(-111), with 2.3 terminal OH and 2.3 bridging OH per nm²", "note": "3d5/2 of Se in HSe, bonded to H, and to Hf of the surface; its sort is unchecked against measurements", "r²SCAN": 59.01, "HSE06": 59.02, "PBEsol": 58.83}], "agreement": {"margin": 0.1, "all methods": {"on_each_member's_sign": {"agree": 2, "disagree": 0}, "on_each_pair's_order": {"agree": 1, "disagree": 0}}, "HSE06 against r²SCAN": {"on_each_member's_sign": {"agree": 2, "disagree": 0}, "on_each_pair's_order": {"agree": 1, "disagree": 0}, "mean_difference": -0.015, "mean_absolute_difference_as_percent_of_the_mean_size": 0.0, "mean_absolute_difference_in_changes_between_members_as_percent_of_their_mean_size": 2.4}, "PBEsol against r²SCAN": {"on_each_member's_sign": {"agree": 2, "disagree": 0}, "on_each_pair's_order": {"agree": 1, "disagree": 0}, "mean_difference": -0.155, "mean_absolute_difference_as_percent_of_the_mean_size": 0.3, "mean_absolute_difference_in_changes_between_members_as_percent_of_their_mean_size": 2.4}}}]}